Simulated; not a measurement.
{"formula": "Hf2FePtSb2", "space_group": "I-42d", "property": "band gap", "method": {"name": "HSE06, without phonons or spin–orbit coupling, but for the values that name the coupling", "program": "dft", "known_error": "In our tests on eight compounds of Cr, Fe, Co or Ni without moments, HSE06's gap was always wider than the measured one, by 0.5 to 2.3 eV, about as much as it lay above plain r²SCAN's."}, "notes": ["The change that spin–orbit coupling makes to the gap is from HSE06 made self-consistent with it.", "Coordinates of k are in the reciprocal axes of the conventional cell."], "values": {"band_gap_eV": 1.68, "gap_type": "indirect", "valence_top_at": "zone-boundary point k = (0.5, 0.5, 0)", "conduction_bottom_at": "zone-boundary point k = (0, 0, 1)", "least_direct_gap_eV": 1.73, "least_direct_gap_at": "Γ", "band_gap_with_spin_orbit_eV": 1.65, "least_direct_gap_with_spin_orbit_eV": 1.69}, "structure": {"cell": {"a": 6.223, "c": 12.306}, "sites": [["Hf", "8d", 0.2409, 0.25, 0.125], ["Fe", "4a", 0, 0, 0], ["Pt", "4b", 0, 0, 0.5], ["Sb", "8d", 0.7705, 0.25, 0.125]], "relaxed_in": "r²SCAN", "starting_structure": "a calculated one from the Open Quantum Materials Database"}, "ground_state": {"method": "r²SCAN", "program": "dft", "energy_above_hull_meV_per_atom": 0, "band_gap_eV": 1.3, "band_gap_with_spin_orbit_eV": 1.27, "magnetic_order": "none"}, "run_times": {"this_property": ["HSE06 single point with band energies, 3 runs (12 atoms): from 16 s (16 k-points, bands at 1 k-point) to 58 s (75 k-points, bands at 4 k-points) on 16 vCPUs (AMD EPYC), summing to 1.8 min.", "HSE06+SOC single point with band energies (12 atoms, 16 k-points, bands at 1 k-point): 67 s on 32 vCPUs (AMD EPYC).", "Together these used 64 vCPU-minutes."]}}